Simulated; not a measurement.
{"material": "Y(0001) on TiSi-ended Ti₅Si₃(0001) (Mn₅Si₃ structure)", "family": "metal films on silicides and a germanide", "design": {"metal": "Y(0001)", "substrate": "Ti5Si3(0001):TiSi"}, "interface": "Y(0001) on TiSi-ended Ti₅Si₃(0001) (Mn₅Si₃ structure)", "metal_structure": "hcp", "model": "A clean film on a clean face, at 0 K. It is strained to a common cell with at least six of its atoms to a layer, and never to a smaller one or a multiple of that, even where the two lattices match, so it usually meets the face at many different sites. The work of adhesion is the work to part them, or twice the metal's surface energy if that is less. The contact angle follows from it by the Young–Dupré equation.", "method": "r²SCAN+rVV10 with PAW at 450 eV, in the DFT code. The learned potential PET-MAD searched for the face's reconstruction and the film's placing, and DFT relaxed the lowest that it found, with the ceramic's lower half held and the film's outer layers rigid. There is no dipole correction. Each material's crystal and surface energy, and an insulator's band edges, were calculated once beforehand, and aren't among this design's timed runs.", "check_against_measurements": {"summary": "No measurement of wetting was found for these crystals, so the values are unchecked. On insulating oxides and halides, the same method's changes were 0.73 J/m² off, against 0.84 for predicting none.", "properties": {}}, "known_limit": "The work to part is the strained film's, while the metal's surface energy is the unstrained one. The contact angle, the cap on the work of adhesion and any interface energy therefore mix the two, and may be biased where the strain changes the film's area by over 5%, as it does in this cell. The size of that bias wasn't calculated.", "warnings": ["This face's ending names its highest atoms, or an ionic crystal's highest cation, which needn't make up its whole outer plane."], "caution": "Some of these results are doubtful; see the notes after them.", "work_of_adhesion_J_per_m2": 2.42, "work_to_part_J_per_m2": 2.91, "work_to_part_before_sides_relax_J_per_m2": 3.42, "work_to_part_by_PET_MAD_J_per_m2": 2.55, "given_back_as_sides_relax_J_per_m2": {"film": 0.32, "ceramic": 0.19}, "contact_angle_degrees": 0, "metal_surface_energy_J_per_m2": 1.21, "ceramic_surface_energy_mean_of_both_faces_J_per_m2": 2.35, "first_layer_above_highest_ceramic_atom_angstrom": 2.12, "first_layer_to_nearest_ceramic_atom": {"Y–Ti": {"least_angstrom": 2.9, "mean_angstrom": 3.17, "film_atoms": 13, "film_atoms_near_the_least": 7, "near_means_within_angstrom": 0.35}, "Y–Si": {"least_angstrom": 2.84, "mean_angstrom": 3.02, "film_atoms": 13, "film_atoms_near_the_least": 12, "near_means_within_angstrom": 0.35}}, "in_the_top_angstrom_of_a_cell_of_the_bare_face": "3 Si and 3 Ti", "area_angstrom2": 143.5, "film_principal_strains": [-0.0263, -0.0263], "angle_as_laid_between_film_shortest_in_plane_bond_and_face_shortest_repeat_degrees": 16.1, "k_mesh": [3, 3, 1], "crystals": ["Ti₅Si₃ is indexed in P63/mcm, with a = 7.432 Å, c = 5.100 Å, as DFT relaxed it. It started from the Crystallography Open Database's entry 1541130, which PET-MAD relaxed first."], "structure_relaxed_by_PET_MAD": {"cell_angstrom": [[0.0, 12.872, 0.0], [-11.148, 6.436, 0.0], [0.0, 0.0, 31.134]], "elements": ["Ti", "Ti", "Ti", "Ti", "Ti", "Ti", "Ti", "Ti", "Ti", "Si", "Si", "Si", "Si", "Si", "Si", "Si", "Si", "Si", "Ti", "Ti", "Ti", "Ti", "Ti", "Ti", "Ti", "Ti", "Ti", "Ti", "Ti", "Ti", "Ti", "Ti", "Ti", "Si", "Si", "Si", "Si", "Si", "Si", "Si", "Si", "Si", "Ti", "Ti", "Ti", "Ti", "Ti", "Ti", "Ti", "Ti", "Ti", "Ti", "Ti", "Ti", "Ti", "Ti", "Ti", "Si", "Si", "Si", "Si", "Si", "Si", "Si", "Si", "Si", "Ti", "Ti", "Ti", "Ti", "Ti", "Ti", "Ti", "Ti", "Ti", "Ti", "Ti", "Ti", "Ti", "Ti", "Ti", "Si", "Si", "Si", "Si", "Si", "Si", "Si", "Si", "Si", "Ti", "Ti", "Ti", "Ti", "Ti", "Ti", "Y", "Y", "Y", "Y", "Y", "Y", "Y", "Y", "Y", "Y", "Y", "Y", "Y", "Y", "Y", "Y", "Y", "Y", "Y", "Y", "Y", "Y", "Y", "Y", "Y", "Y", "Y", "Y", "Y", "Y", "Y", "Y", "Y", "Y", "Y", "Y", "Y", "Y", "Y", "Y", "Y", "Y", "Y", "Y", "Y", "Y", "Y", "Y", "Y", "Y", "Y", "Y"], "positions_angstrom": [[-1.935, 6.47, 14.254], [-9.337, 6.434, 14.436], [-5.704, 12.821, 14.175], [-0.9, 1.57, 14.441], [-8.253, 14.392, 14.177], [-4.636, 7.958, 14.258], [-8.338, 11.398, 14.182], [-4.574, 4.877, 14.251], [-0.904, 11.305, 14.438], [-10.374, 12.97, 14.573], [-6.644, 6.359, 14.316], [-3.038, 12.884, 14.708], [-2.187, 3.939, 14.317], [-9.632, 16.674, 14.687], [-6.041, 10.273, 14.573], [-9.616, 9.068, 14.71], [-5.874, 15.371, 14.568], [-2.314, 9.006, 14.319], [-11.057, 10.766, 13.296], [-7.438, 4.193, 13.295], [-3.792, 10.787, 13.3], [-3.694, 2.1, 13.294], [-11.121, 15.056, 13.292], [-7.481, 8.587, 13.295], [-9.294, 12.876, 11.898], [-5.566, 6.422, 11.837], [-1.873, 12.887, 11.97], [-2.779, 4.842, 11.837], [-10.225, 17.681, 11.966], [-6.504, 11.259, 11.897], [-10.197, 8.051, 11.969], [-6.497, 14.483, 11.894], [-2.8, 8.046, 11.838], [-0.783, 6.454, 11.873], [-8.222, 6.409, 11.96], [-4.511, 12.876, 11.825], [-1.44, 2.547, 11.962], [-8.898, 15.4, 11.826], [-5.199, 8.967, 11.876], [-8.888, 10.341, 11.826], [-5.166, 3.886, 11.872], [-1.486, 10.353, 11.963], [-3.689, 2.148, 10.604], [-0.016, 8.605, 10.604], [-7.443, 8.558, 10.604], [-0.008, 4.287, 10.605], [-7.432, 4.299, 10.605], [-3.71, 10.722, 10.606], [-1.859, 6.436, 9.332], [-9.29, 6.436, 9.332], [-5.575, 12.872, 9.332], [-0.929, 1.608, 9.332], [-8.36, 14.48, 9.332], [-4.644, 8.044, 9.332], [-8.36, 11.264, 9.332], [-4.644, 4.828, 9.332], [-0.929, 11.264, 9.332], [-10.346, 12.872, 9.332], [-6.63, 6.436, 9.332], [-2.915, 12.872, 9.332], [-2.259, 3.912, 9.332], [-9.69, 16.784, 9.332], [-5.974, 10.348, 9.332], [-9.69, 8.96, 9.332], [-5.974, 15.396, 9.332], [-2.259, 8.96, 9.332], [-0.0, 4.291, 8.001], [-7.432, 4.291, 8.001], [-3.716, 10.727, 8.001], [-3.715, 2.145, 8.001], [-11.147, 15.017, 8.001], [-7.431, 8.581, 8.001], [-9.306, 12.872, 6.938], [-5.59, 6.436, 6.938], [-1.874, 12.872, 6.938], [-2.779, 4.813, 6.937], [-10.21, 17.685, 6.937], [-6.494, 11.249, 6.937], [-10.21, 8.06, 6.937], [-6.494, 14.496, 6.937], [-2.778, 8.06, 6.937], [-0.793, 6.436, 6.653], [-8.224, 6.436, 6.653], [-4.509, 12.872, 6.653], [-1.461, 2.531, 6.653], [-8.893, 15.404, 6.653], [-5.177, 8.968, 6.653], [-8.893, 10.341, 6.656], [-5.178, 3.904, 6.656], [-1.462, 10.341, 6.656], [-3.717, 2.146, 5.5], [-0.001, 8.582, 5.5], [-7.433, 8.582, 5.5], [-11.147, 10.727, 5.5], [-7.431, 4.291, 5.5], [-3.715, 10.727, 5.5], [-5.512, 13.334, 17.059], [-6.82, 17.206, 16.523], [-9.995, 17.806, 17.287], [-12.999, 19.062, 17.294], [-7.079, 20.85, 16.538], [-10.412, 21.036, 17.299], [-14.513, 22.049, 16.533], [-7.964, 23.842, 17.065], [-11.478, 24.092, 16.523], [-14.856, 25.741, 16.865], [-8.78, 27.15, 17.062], [-11.828, 27.889, 16.536], [-3.974, 23.044, 16.531], [-14.625, 20.303, 19.958], [-4.33, 17.322, 19.766], [-7.696, 18.418, 19.835], [-11.134, 19.3, 20.181], [-5.111, 20.836, 19.77], [-8.523, 21.823, 19.964], [-12.095, 22.724, 19.834], [-5.933, 24.245, 19.84], [-9.456, 25.197, 19.84], [-12.821, 26.188, 19.765], [-6.866, 14.898, 19.84], [-10.258, 15.779, 19.956], [-13.618, 29.631, 19.833], [-5.418, 13.359, 22.792], [-6.276, 16.824, 22.792], [-9.706, 17.814, 22.792], [-13.136, 18.805, 22.792], [-7.134, 20.29, 22.792], [-10.564, 21.28, 22.792], [-13.994, 22.27, 22.792], [-7.991, 23.756, 22.792], [-11.421, 24.746, 22.792], [-14.851, 25.736, 22.792], [-8.848, 27.221, 22.792], [-12.279, 28.211, 22.792], [-4.561, 22.765, 22.792], [-14.565, 20.29, 25.634], [-4.275, 17.319, 25.634], [-7.705, 18.31, 25.634], [-11.135, 19.3, 25.634], [-5.133, 20.785, 25.634], [-8.563, 21.775, 25.634], [-11.993, 22.765, 25.634], [-5.99, 24.251, 25.634], [-9.42, 25.241, 25.634], [-12.85, 26.231, 25.634], [-6.848, 14.844, 25.634], [-10.278, 15.834, 25.634], [-13.708, 29.696, 25.634]]}, "structure_relaxed_by_DFT": {"cell_angstrom": [[0.0, 12.872, 0.0], [-11.148, 6.436, 0.0], [0.0, 0.0, 31.134]], "elements": ["Ti", "Ti", "Ti", "Ti", "Ti", "Ti", "Ti", "Ti", "Ti", "Si", "Si", "Si", "Si", "Si", "Si", "Si", "Si", "Si", "Ti", "Ti", "Ti", "Ti", "Ti", "Ti", "Ti", "Ti", "Ti", "Ti", "Ti", "Ti", "Ti", "Ti", "Ti", "Si", "Si", "Si", "Si", "Si", "Si", "Si", "Si", "Si", "Ti", "Ti", "Ti", "Ti", "Ti", "Ti", "Ti", "Ti", "Ti", "Ti", "Ti", "Ti", "Ti", "Ti", "Ti", "Si", "Si", "Si", "Si", "Si", "Si", "Si", "Si", "Si", "Ti", "Ti", "Ti", "Ti", "Ti", "Ti", "Ti", "Ti", "Ti", "Ti", "Ti", "Ti", "Ti", "Ti", "Ti", "Si", "Si", "Si", "Si", "Si", "Si", "Si", "Si", "Si", "Ti", "Ti", "Ti", "Ti", "Ti", "Ti", "Y", "Y", "Y", "Y", "Y", "Y", "Y", "Y", "Y", "Y", "Y", "Y", "Y", "Y", "Y", "Y", "Y", "Y", "Y", "Y", "Y", "Y", "Y", "Y", "Y", "Y", "Y", "Y", "Y", "Y", "Y", "Y", "Y", "Y", "Y", "Y", "Y", "Y", "Y", "Y", "Y", "Y", "Y", "Y", "Y", "Y", "Y", "Y", "Y", "Y", "Y", "Y"], "positions_angstrom": [[-1.967, 6.447, 14.209], [-9.323, 6.426, 14.425], [-5.69, 12.837, 14.104], [-0.904, 1.585, 14.423], [-8.274, 14.402, 14.108], [-4.597, 7.943, 14.208], [-8.334, 11.379, 14.107], [-4.58, 4.917, 14.21], [-0.918, 11.296, 14.424], [-10.354, 12.914, 14.595], [-6.692, 6.395, 14.189], [-3.002, 12.857, 14.675], [-2.192, 3.879, 14.189], [-9.632, 16.713, 14.676], [-6.006, 10.32, 14.601], [-9.659, 9.044, 14.671], [-5.933, 15.381, 14.598], [-2.262, 9.035, 14.186], [-11.042, 10.774, 13.224], [-7.444, 4.175, 13.224], [-3.81, 10.796, 13.225], [-3.756, 2.075, 13.258], [-11.066, 15.018, 13.257], [-7.47, 8.651, 13.26], [-9.287, 12.873, 11.875], [-5.55, 6.425, 11.791], [-1.873, 12.879, 11.948], [-2.789, 4.852, 11.791], [-10.216, 17.682, 11.949], [-6.504, 11.263, 11.876], [-10.205, 8.055, 11.948], [-6.502, 14.48, 11.876], [-2.807, 8.03, 11.79], [-0.775, 6.451, 11.837], [-8.198, 6.424, 12.011], [-4.516, 12.878, 11.781], [-1.463, 2.56, 12.01], [-8.893, 15.394, 11.781], [-5.198, 8.974, 11.837], [-8.884, 10.344, 11.782], [-5.172, 3.882, 11.838], [-1.485, 10.324, 12.01], [-3.681, 2.147, 10.597], [-0.018, 8.61, 10.597], [-7.447, 8.551, 10.597], [-0.013, 4.272, 10.595], [-7.44, 4.312, 10.595], [-3.693, 10.724, 10.595], [-1.859, 6.436, 9.332], [-9.29, 6.436, 9.332], [-5.575, 12.872, 9.332], [-0.929, 1.608, 9.332], [-8.36, 14.48, 9.332], [-4.644, 8.044, 9.332], [-8.36, 11.264, 9.332], [-4.644, 4.828, 9.332], [-0.929, 11.264, 9.332], [-10.346, 12.872, 9.332], [-6.63, 6.436, 9.332], [-2.915, 12.872, 9.332], [-2.259, 3.912, 9.332], [-9.69, 16.784, 9.332], [-5.974, 10.348, 9.332], [-9.69, 8.96, 9.332], [-5.974, 15.396, 9.332], [-2.259, 8.96, 9.332], [-0.0, 4.291, 8.001], [-7.432, 4.291, 8.001], [-3.716, 10.727, 8.001], [-3.715, 2.145, 8.001], [-11.147, 15.017, 8.001], [-7.431, 8.581, 8.001], [-9.306, 12.872, 6.938], [-5.59, 6.436, 6.938], [-1.874, 12.872, 6.938], [-2.779, 4.813, 6.937], [-10.21, 17.685, 6.937], [-6.494, 11.249, 6.937], [-10.21, 8.06, 6.937], [-6.494, 14.496, 6.937], [-2.778, 8.06, 6.937], [-0.793, 6.436, 6.653], [-8.224, 6.436, 6.653], [-4.509, 12.872, 6.653], [-1.461, 2.531, 6.653], [-8.893, 15.404, 6.653], [-5.177, 8.968, 6.653], [-8.893, 10.341, 6.656], [-5.178, 3.904, 6.656], [-1.462, 10.341, 6.656], [-3.717, 2.146, 5.5], [-0.001, 8.582, 5.5], [-7.433, 8.582, 5.5], [-11.147, 10.727, 5.5], [-7.431, 4.291, 5.5], [-3.715, 10.727, 5.5], [-5.5, 13.29, 16.959], [-6.99, 17.33, 16.43], [-10.365, 17.6, 17.299], [-13.011, 19.485, 17.297], [-6.825, 20.935, 16.483], [-10.054, 20.834, 17.292], [-14.715, 22.226, 16.479], [-8.024, 23.859, 16.962], [-11.513, 23.898, 16.432], [-14.86, 25.743, 16.809], [-8.757, 27.194, 16.966], [-11.887, 27.632, 16.476], [-3.787, 23.128, 16.432], [-14.712, 20.307, 19.923], [-4.386, 17.373, 19.718], [-7.799, 18.512, 19.66], [-11.139, 19.304, 20.139], [-5.036, 20.854, 19.722], [-8.483, 21.89, 19.92], [-12.126, 22.587, 19.655], [-5.928, 24.239, 19.705], [-9.468, 25.191, 19.712], [-12.844, 26.114, 19.712], [-6.873, 14.909, 19.708], [-10.225, 15.707, 19.922], [-13.491, 29.678, 19.655], [-5.421, 13.36, 22.708], [-6.278, 16.826, 22.708], [-9.708, 17.816, 22.708], [-13.139, 18.806, 22.708], [-7.136, 20.292, 22.708], [-10.566, 21.282, 22.708], [-13.996, 22.272, 22.708], [-7.994, 23.757, 22.708], [-11.424, 24.747, 22.708], [-14.854, 25.738, 22.708], [-8.851, 27.223, 22.708], [-12.281, 28.213, 22.708], [-4.564, 22.767, 22.708], [-14.568, 20.292, 25.55], [-4.278, 17.321, 25.55], [-7.708, 18.311, 25.55], [-11.138, 19.301, 25.55], [-5.135, 20.787, 25.55], [-8.565, 21.777, 25.55], [-11.995, 22.767, 25.55], [-5.993, 24.252, 25.55], [-9.423, 25.242, 25.55], [-12.853, 26.233, 25.55], [-6.85, 14.846, 25.55], [-10.28, 15.836, 25.55], [-13.71, 29.698, 25.55]]}, "work_of_adhesion_is_capped": "The calculated work to part is larger than the metal's own work of cohesion, so the work of adhesion is the latter. The work to part is the interface's, and a margin of under about 0.1 J/m² doesn't settle which would break first.", "notes_on_the_results": {"warnings": ["The first layer's atoms have moved sideways against one another by 0.6 Å in rms, so that layer has turned or rearranged under the rest of the film, and the results are for that structure. In PET-MAD this placing takes 2.55 J/m² to part, against a median of 2.55 for all 16.", "The ceramic's top, from which the height is taken, is at its highest Si, and 0.25 Å above the bare face's. Of the atoms in its outer 1 Å, 6 of 9 Si have risen by 0.17 to 0.25 Å, 3 of 9 Ti have risen by 0.17 Å, 3 of 9 Si have sunk by 0.24 Å and 3 of 9 Ti have sunk by 0.15 Å. The rest have kept their heights within 0.1 Å."]}, "run_times": ["search of a film's placings with PET-MAD (148 atoms): 88 s on 16 vCPUs (AMD EPYC).", "r²SCAN+rVV10 relaxation of a slab (148 atoms): 673 s on 60 vCPUs (AMD EPYC).", "r²SCAN+rVV10 relaxation of a slab, 4 runs (52 to 96 atoms): 48 to 1,408 s each on 16 vCPUs (AMD EPYC, Intel Xeon)."]}